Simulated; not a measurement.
{"formula": "Mg2SnSiAs4", "space_group": "I-4", "property": "Seebeck coefficient against doping and temperature", "of": {"carriers": "holes"}, "method": {"name": "Boltzmann equation at a constant relaxation time, on HSE06's bands with spin–orbit coupling, as our own script fitted them to its levels and r²SCAN's", "program": "The DFT code and BoltzTraP2 26.3.1"}, "notes": ["BoltzTraP2 interpolated the bands from 296 k-points that symmetry leaves distinct, and misses further points near the edges by about 1 meV.", "Each mass is that of one parabolic band with as many holes and the same conductivity or Seebeck coefficient.", "The values without an axis are for grains of all orientations side by side.", "While one sign of carrier conducts, the coefficient depends on how the relaxation time changes with energy, and not on its length. The second set of values has scattering in proportion to the density of states, which in doped crystals missed measurements by more, nearly always falling short, and sometimes had the wrong sign.", "Doping only moves the Fermi level in the static crystal's bands, which is crude at 10²¹ per cm³. Phonon drag and polarons are left out, and whether the crystal can be so doped or so heated isn't calculated.", "The remaining notes are on the crystal's structure and ground state.", "The gap in r²SCAN+rVV10 is typically 20 to 30% too narrow, by our tests."], "caution": "Some of these results are doubtful; see the notes after them.", "structure": {"cell": {"a": 5.979, "c": 11.294}, "sites": [["Mg", "2a", 0, 0, 0], ["Mg", "2c", 0, 0.5, 0.25], ["Sn", "2b", 0, 0, 0.5], ["Si", "2d", 0, 0.5, 0.75], ["As", "8g", 0.2297, 0.268, 0.8665]], "relaxed_in": "r²SCAN+rVV10", "starting_structure": "a calculated one from the Open Quantum Materials Database"}, "values": {"net_doping_per_cm3": [1e+18, 1e+19, 1e+20, 1e+21], "seebeck_coefficient_microvolt_per_K": {"300 K": [481, 296, 149, 53], "600 K": [623, 427, 243, 102], "900 K": [696, 498, 305, 139]}, "seebeck_coefficient_with_scattering_by_density_of_states_microvolt_per_K": {"300 K": [344, 167, 72, 14], "600 K": [498, 304, 142, 31], "900 K": [582, 386, 201, 58]}, "seebeck_coefficient_by_axis_microvolt_per_K": {"a": {"300 K": [498, 309, 151, 52], "600 K": [626, 429, 243, 99], "900 K": [695, 497, 304, 136]}, "c": {"300 K": [457, 276, 146, 54], "600 K": [618, 423, 243, 106], "900 K": [698, 500, 308, 144]}}, "conductivity_over_relaxation_time_1e18_per_ohm_m_s": {"300 K": [0.045, 0.44, 4.1, 35], "600 K": [0.039, 0.39, 3.8, 32], "900 K": [0.034, 0.34, 3.3, 28]}, "conductivity_over_relaxation_time_by_axis_1e18_per_ohm_m_s": {"a": {"300 K": [0.04, 0.4, 4.0, 33], "600 K": [0.037, 0.37, 3.7, 30], "900 K": [0.033, 0.32, 3.2, 27]}, "c": {"300 K": [0.056, 0.52, 4.3, 38], "600 K": [0.043, 0.43, 4.1, 35], "900 K": [0.037, 0.37, 3.6, 31]}}, "undoped_seebeck_coefficient_microvolt_per_K": {"900 K": -420}, "undoped_seebeck_coefficient_with_scattering_by_density_of_states_microvolt_per_K": {"900 K": -922}, "undoped_seebeck_coefficient_by_axis_microvolt_per_K": {"a": {"900 K": -483}, "c": {"900 K": -275}}, "undoped_conductivity_over_relaxation_time_1e18_per_ohm_m_s": {"900 K": 5.2e-05}, "undoped_conductivity_over_relaxation_time_by_axis_1e18_per_ohm_m_s": {"a": {"900 K": 5.4e-05}, "c": {"900 K": 4.7e-05}}, "undoped_carriers_of_each_sign_per_cm3": {"900 K": 490000000000000.0}, "fermi_level_below_the_valence_band_top_eV": {"300 K": [-0.06, 0.0, 0.08, 0.26], "600 K": [-0.21, -0.09, 0.04, 0.24], "900 K": [-0.4, -0.22, -0.03, 0.2]}, "conductivity_mass_in_electron_masses": {"300 K": [0.62, 0.64, 0.69, 0.81], "600 K": [0.72, 0.72, 0.74, 0.88], "900 K": [0.82, 0.83, 0.85, 1.0]}, "seebeck_mass_in_electron_masses": {"300 K": [0.91, 0.99, 1.3, 1.8], "600 K": [1.4, 1.4, 1.5, 1.8], "900 K": [1.6, 1.6, 1.6, 1.8]}, "highest_power_factor_over_relaxation_time_1e10_W_per_m_K2_s": {"300 K": 10, "600 K": 33, "900 K": 55}, "doping_at_that_power_factor_per_cm3": {"300 K": 3e+20, "600 K": 7e+20, "900 K": 9e+20}, "seebeck_coefficient_at_that_power_factor_microvolt_per_K": {"300 K": 92, "600 K": 116, "900 K": 146}, "with_a_coefficient_of_at_least_100_microvolt_per_K": {"highest_power_factor_over_relaxation_time_1e10_W_per_m_K2_s": {"300 K": 10}, "doping_at_that_power_factor_per_cm3": {"300 K": 3e+20}, "seebeck_coefficient_at_that_power_factor_microvolt_per_K": {"300 K": 100}}, "gap_of_these_bands_eV": 1.85}, "ground_state": {"method": "r²SCAN+rVV10", "program": "dft", "energy_above_hull_meV_per_atom": 3, "magnetic_order": "none"}, "notes_on_the_results": {"notes": ["The bands are r²SCAN's, corrected by a fit to HSE06's own levels at 51 k-points. Near the edges the fit misses a point that is left out of it by about 3 meV, on average.", "The bands have a gap of 1.85 eV, against a gap of 1.55 eV in r²SCAN with spin–orbit coupling.", "Within 0.3 eV of their top, the valence bands have maxima at Γ (one valley) and at Γ (one valley, 0.07 eV lower).", "The undoped values hang on the gap, and the coefficient above all on the assumption that electrons and holes have the same relaxation time. At 900 K they hold only for a perfect crystal, since a real one's defects can outnumber so few carriers. At 900 K the coefficient can be tens of μV/K off, since the sums count no state over 18 kT from the Fermi level. At 300 and 600 K the gap is too wide for the sums to give them.", "The highest power factor is sought among the dopings of 10¹⁷ to 10²¹ per cm³ that give the coefficient the carriers' own sign, and leave the Fermi level within 0.5 eV of the gap. At 300 K its coefficient is under 100 μV/K in size, so the carriers' own conduction of heat would leave a poor thermoelectric."], "on_the_method": {"known_error": "In our only tests with gaps over 1 eV in r²SCAN, on three oxides and TiCoSb, whose gaps reach 2.2 eV, it fell short of all 14 measured coefficients, typically by a third."}}, "run_times": {"this_property": ["r²SCAN single point, 2 runs (8 atoms): 8 s (4×4×4 k-mesh) and 13 s (200 k-points) on 4 vCPUs (AMD EPYC).", "r²SCAN single point with band energies, 2 runs (8 atoms, 4×4×4 k-mesh): 10 s (bands at 18 k-points) and 19 s (bands at 62 k-points) on 4 vCPUs (AMD EPYC).", "r²SCAN+SOC single point with band energies, 6 runs (8 atoms, 4×4×4 k-mesh): from 10 s (bands at 15 k-points) to 29 s (bands at 87 k-points) on 16 vCPUs (AMD EPYC), summing to 2.1 min.", "r²SCAN+SOC single point with band energies, 2 runs (8 atoms, 4×4×4 k-mesh): 20 s (bands at 3 k-points) and 27 s (bands at 5 k-points) on 4 vCPUs (AMD EPYC).", "Gaussian-process model of a hybrid's correction to the bands, 3 runs: 3 s each on 4 vCPUs (Intel Xeon), summing to 9 s.", "HSE06+SOC single point with band energies, 2 runs (8 atoms, 16 k-points, light settings): 4.0 min (bands at 20 k-points) and 4.3 min (bands at 26 k-points) on 16 vCPUs (AMD EPYC).", "BoltzTraP2, band interpolation and Boltzmann transport (8 atoms, 16 bands, 296 irreducible k-points): 16 s on 4 vCPUs (Intel Xeon).", "BoltzTraP2, band interpolation and search for valleys (8 atoms, 16 bands, 296 irreducible k-points): 15 s on 4 vCPUs (Intel Xeon).", "Together these used 2.9 vCPU-hours."]}}